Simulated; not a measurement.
{"formula": "SrTiO3", "space_group": "P4mm", "property": "point defect", "of": {"defect": "interstitial H"}, "method": {"name": "r²SCAN supercell at one k-point, searched from several starting structures in PBEsol, corrected for its size, and set against HSE06's band edges", "program": "VASP 6.6.1, with our DFT code for the band edges and the permittivity, and pydefect 0.10.1 for the correction", "known_error": "Hydrogen's levels were 0.07 eV from measured ones on average in eight semiconductors, though in wide gaps it came out deep where a shallow state is also seen; formation energies were 0.5 eV off for Schottky and Frenkel pairs, nearly all in halides, and a like calculation of neutral oxygen vacancies was 0.8 eV off."}, "notes": ["Only its likeliest places were calculated, so a lower one may have been missed. Only the nearest neighbours are listed, so longer bonds may be left out. In such a compound of Ti, HSE06's gap may be too wide as well as too narrow, and the levels' depths err with it. The edges' error also passes into the formation energies of charged states, and of those with a shallow or localised carrier.", "The remaining notes are on the crystal's structure and ground state.", "The gap in r²SCAN is typically 20 to 30% too narrow, by our tests."], "caution": "Some of these results are doubtful; see the notes after them.", "values": {"host_band_gap_eV": 3.36, "stable_charges": [1, 0], "transition_levels": [{"charges": "+1/0", "above_valence_band_eV": 3.36, "below_conduction_band_eV": 0.0, "kind": "shallow donor"}], "formation_energy_with_fermi_level_at_valence_band_top_eV": {"+1": -1.22, "0": 2.13}, "formation_energy_with_fermi_level_in_mid_gap_eV": 0.46, "growth_for_these_energies": {"favours_the_defect": "most", "chemical_potentials_from_elements_at_0_K_eV": {"H": -0.71}, "in_equilibrium_with": ["H₂ gas at 1000 K and 1 bar"]}}, "structure": {"cell": {"a": 3.904, "c": 3.922}, "sites": [["Sr", "1a", 0, 0, 0], ["Ti", "1b", 0.5, 0.5, 0.4965], ["O", "1b", 0.5, 0.5, 0.0161], ["O", "2c", 0.5, 0, 0.516]], "relaxed_in": "r²SCAN", "starting_structure": "a calculated one from the Open Quantum Materials Database"}, "ground_state": {"method": "r²SCAN", "program": "our DFT code", "energy_above_hull_meV_per_atom": 0, "magnetic_order": "none"}, "notes_on_the_results": {"notes": ["By its imaginary polar vibration the perfect crystal would distort at 0 K, and these numbers are for the undistorted form.", "Charges from +1 to −1 were calculated, in a supercell of 60 atoms whose images lie 9.6 Å apart. There, at one mean-value k-point, away from Γ, VASP relaxed twelve defect structures with PBEsol, and then, with r²SCAN, the best at each charge that the defect held. A relaxation stops, often at its first step in the second functional, once it is predicted to gain under 4 meV more in the first or 8 meV in the second, and that gain is counted. One that runs out of steps may have up to 50 meV left. The size correction (after Kumagai and Oba) uses a static permittivity taken as 109 to over 200 by axis. In our DFT code's perturbation theory with r²SCAN a polar vibration is imaginary, at 51i cm⁻¹, so the crystal has no static permittivity of its own, and that vibration is taken as real and very soft.", "Aligned by the mean electrostatic potential, HSE06's valence-band top lies 0.70 eV below r²SCAN's, and its conduction-band bottom 0.41 eV above r²SCAN's, whose gap is 2.25 eV with the supercell's settings. Unless it is said below, a deep level stays put while those edges move, so its depth changes by that edge's shift.", "The level (+1/0) is shallow: no deeper state of its electron was found by a search that began in PBEsol, and a hydrogen-like model with a calculated band mass of 0.63 free-electron masses binds it by under 0.01 eV.", "At a charge of +1, it has 1 O at 0.97 Å.", "With the Fermi level at the valence-band top, the formation energy is 6.30 eV at a charge of −1. By these runs that charge is never stable, and in a larger cell the defect may not keep it.", "H₂ is taken as no richer than at 1000 K and 1 bar, and all else is at 0 K. Steam and hydrogen's other gaseous compounds are counted only as solids at 0 K, so in a crystal that hydrogen reduces easily the true formation energy is higher. With the Fermi level less than 1.22 eV above the valence-band top its energy is below zero, so it would form until it had pushed the Fermi level back."]}, "run_times": {"this_property": ["Our DFT code, r²SCAN single point, 2 runs (5 atoms): 5 s (128 k-points) and 13 s (588 k-points) on 4 vCPUs.", "Our DFT code, HSE06 single point with band energies (5 atoms, 128 k-points, bands at 2 k-points): 11 s on 16 vCPUs (AMD EPYC).", "Our DFT code, r²SCAN single point with band energies (5 atoms, 384 k-points, bands at 4 k-points): 6 s on 4 vCPUs (AMD EPYC).", "Our DFT code, r²SCAN DFPT Γ-point phonons, permittivity and Born charges with their ground state (5 atoms, 250 k-points, further k-points of its own for the field's response): 21 s on 4 vCPUs (AMD EPYC).", "pydefect, finite-size charge corrections, 14 runs: 2 to 4 s each on 4 vCPUs (AMD EPYC), summing to 41 s.", "Its runs, timed or not, include those on the perfect crystal, and any on an element, but not those behind its hull of competing phases."]}}